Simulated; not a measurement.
{"formula": "CsInThCl6", "space_group": "P-31c", "property": "effective masses", "method": {"name": "r²SCAN+rVV10 without spin–orbit coupling or phonons, as the bare bands' conductivity masses, averaged over each edge's carriers at 300 K", "program": "The DFT code and BoltzTraP2 26.3.1"}, "notes": ["A carrier's mass is the harmonic mean over directions.", "The distance to the next band is the least at one k-point, among the states within 0.1 eV of the edge.", "A density-of-states mass gives the effective density of states at 300 K, and can lie under the conductivity mass where a band isn't parabolic.", "Spin–orbit coupling splits a degenerate valence top, and can make the holes' density-of-states mass lighter.", "Values are capped at 50 mₑ. A heavier mass is only rough, and the interpolation's noise can make it far too light.", "In reality an actinide's 5f bands are much changed by spin–orbit coupling and by correlation, which are left out, so the figures for any edge that is made of them are only a rough guide.", "Coordinates of k are in the reciprocal axes of the conventional cell.", "The remaining notes are on the crystal's structure and ground state.", "The gap of a halide in r²SCAN+rVV10 is typically 25 to 35% too narrow, by our tests."], "caution": "Some of these results are doubtful; see the notes after them.", "structure": {"cell": {"a": 7.939, "c": 12.628}, "sites": [["Cs", "2b", 0, 0, 0], ["In", "2c", "1/3", "2/3", 0.25], ["Th", "2d", "2/3", "1/3", 0.25], ["Cl", "12i", 0.0431, 0.3973, 0.6302]], "relaxed_in": "r²SCAN+rVV10", "starting_structure": "a calculated one from the Alexandria database"}, "values": {"electron_mass_mₑ": "over 50", "electron_masses_by_direction_mₑ": {"in the ab plane": "over 50", "along c": "over 50"}, "electron_density_of_states_mass_mₑ": 22, "effective_density_of_conduction_states_at_300_K_per_cm3": 2.6e+21, "conduction_bottom_at": "M", "distance_to_the_next_conduction_band_eV": 0.0, "hole_mass_mₑ": 18, "hole_masses_by_direction_mₑ": {"in the ab plane": 12, "along c": "over 50"}, "hole_density_of_states_mass_mₑ": 20, "effective_density_of_valence_states_at_300_K_per_cm3": 2.3e+21, "valence_top_at": "H", "distance_to_the_next_valence_band_eV": 0.0}, "ground_state": {"method": "r²SCAN+rVV10", "program": "dft", "energy_above_hull_meV_per_atom": 88, "magnetic_order": "none"}, "notes_on_the_results": {"notes": ["The conduction band comes within 0.02 eV of its bottom at a point near k = (0.37, 0.26, 0.04) too.", "Electrons, whose edge lies at M: 88 mₑ in the ab plane and 55 along c, with a harmonic mean of 74. Their band comes within 0.02 eV of that edge at a point near k = (0.37, 0.26, 0.04), where the gap counts as direct. Their density-of-states mass, with all bands and valleys, is 21.9 mₑ. At the edge's own wavevector, the next band lies 0.03 eV higher. Among the states within 0.1 eV of the edge, that vertical distance falls to zero.", "The valence band comes within 0.02 eV of its top at a point near k = (0.37, 0.26, 0.04) too.", "Holes, whose edge lies at H: 12.3 mₑ in the ab plane and 540 along c, with a harmonic mean of 18.3. Their band comes within 0.02 eV of that edge at a point near k = (0.37, 0.26, 0.04), where the gap counts as direct. Their density-of-states mass, with all bands and valleys, is 20.3 mₑ. Two bands meet at the edge, to within 5 meV.", "A check of the slopes at some points suggests that the interpolation makes the electrons about 10% too heavy."], "on_the_method": {"known_error": "We have no test on bands as narrow as its electrons' and holes', whose masses depend strongly on the functional, and whose real carriers often hop as small polarons."}}, "run_times": {"this_property": ["r²SCAN+rVV10 single point with band energies, 4 runs (18 atoms, 18 k-points): from 8 s (bands at 16 k-points) to 55 s (bands at 320 k-points) on 16 vCPUs (AMD EPYC), summing to 2.2 min.", "r²SCAN+rVV10 single point with band energies (18 atoms, 18 k-points, bands at 2 k-points): 8 s on 4 vCPUs (AMD EPYC).", "BoltzTraP2, band interpolation and Boltzmann transport (18 atoms, 16 bands, 62 irreducible k-points): 5 s on 4 vCPUs (AMD EPYC).", "Together these used 36 vCPU-minutes."]}}